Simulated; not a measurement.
{"title": "On ScF₃(100) at its fivefold site, one Sc atom takes 3 CF₃COO in exchange for the surface's halide", "sort": "ligand exchange", "process": "A model of a step in thermal atomic layer etching. Materials and reagents are varied systematically, so this pair needn't be a known or workable etch.", "surface": "ScF₃(100) at its fivefold site. The reacting atom is one of the top Sc atoms, chosen for its low coordination. It starts with 5 F as neighbours, of which no F is terminal.", "notation": "Each energy is that of its equation's right side less the left, so it's negative where energy is released. What isn't in square brackets is a gas.", "series": [{"series": "On fluorides and fluorinated surfaces, a metal atom takes 3 CF₃COO in exchange for the surface's halide", "what_changes": "the surface", "here": "ScF₃(100) at its fivefold site"}, {"series": "On ScF₃(100) at its fivefold site, one Sc atom takes 3 of an anionic ligand in exchange for the surface's halide", "what_changes": "the ligand", "here": "CF₃COO"}, {"series": "On ScF₃(100) at its fivefold site, one Sc atom takes one CF₃COO after another", "what_changes": "their number", "here": 3}, {"series": "On fluorides and fluorinated surfaces, a metal atom takes as many CF₃COO as its valence", "what_changes": "the surface", "here": "ScF₃(100) at its fivefold site"}], "method": {"slab": "The slab was cut from the crystal, at r²SCAN+rVV10's lattice, as a stoichiometric and nonpolar one whose ending the learned potential PET-MAD chose. Both its sides were relaxed in r²SCAN+rVV10 before its lowest atoms were held. For this record DFT relaxed all but the 35 held atoms of the slab's 120 (Sc₃₀F₉₀), in a periodic cell of 12.72 by 12.72 Å at 90° (1.62 nm²) that is 32.5 Å high.", "dft": "Plane-wave PAW DFT in our DFT code, with a cutoff of 570 eV (around which the plane waves fade out), the Γ point alone, Gaussian smearing of 0.02 eV and a dipole correction. Each gas is one molecule in a box, at the same cutoff. Structures were converged on r²SCAN+rVV10's own forces, to 0.03 eV/Å unless a doubt says otherwise, by our optimiser, in which a learned potential only chooses the next point. Each energy is then a single point with a search for lower electronic states, magnetic ones included. The values in HSE06-D3(BJ), rev-vdW-DF2, RPBE and ωB97M-V are such single points on r²SCAN+rVV10's structures, and not those methods' own minima or saddles. RPBE has no dispersion term, so can put a state that dispersion binds, as it does a large adsorbed molecule, far too high.", "search": "Each changed surface was searched with the potential PET-MAD-S 1.6, learned from r²SCAN without spin, with D3(BJ) added, in 480 to 624 relaxations from random starts, short hot dynamics, ligands placed anew and hops of anions. Only forms in which every ligand is whole and bonded to the reacting atom, and no other metal atom has moved by over 1.6 Å, were counted. Those counts include a deeper search, from new starts and with more moves of anions, for the surface with 2 CF₃COO on its Sc atom and 2 F fewer, the surface with 3 CF₃COO on its Sc atom and 3 F fewer and the surface without its Sc atom and 3 F. The vacancy was also searched without the limit on moves. More starts were then made from these states' forms and their relatives' (with other ligands, or more or fewer, on this slab or a like one), and most were first relaxed and ranked with a second learned potential. Such a start led DFT to the given form of [the surface without its Sc atom and 3 F] and [the surface without its Sc atom and 3 F, with its other metal atoms free to change sites]. This record's counts and times leave out that ranking, and the starts that weren't kept. Molecules' shapes and spins were searched with the learned potential OrbMol-v2. DFT relaxed the lowest one or few of each, and its own lowest is given. A lower form may exist.", "crystal": "The bulk crystal is ScF₃ in the space group Pm-3m, relaxed in r²SCAN+rVV10, with a 5×5×5 mesh of k-points."}, "known_errors": ["This sort missed our check against the temperatures at which chlorosilanes and TiCl₄ begin to etch fluoride powders, which tests only an order. Over 17 cases, the energy of an atom's whole removal from one flat face in r²SCAN+rVV10 put 28 of 38 like pairs (74%) in the measured order, where the mark was 75% and chance gives 50%. Those cases rest on seven slabs, and no other ligand or sort of surface was tested.", "A search with twice the effort and another seed led DFT to a form of one of the changed surfaces over 0.1 eV lower in 11 of 46 repeated cases (by up to 1.33 eV). Those repeats were made without any deeper search. On halides, slabs with 1.5 to 2.1 times the atoms changed 12 cases' energies by 0.076 eV on average (2.1% of their mean size), and by at most 0.22. VASP, on the same structures and where it found the same total moments, changed 26 cases' energies by 0.035 eV on average (1.3% of their mean size), and by at most 0.18. A finer k-mesh changed 24 cases' energies by 0.007 eV on average (0.2% of their mean size), and by at most 0.08.", "With two or more ligands on the atom, one search alone can miss a far lower form. ", "Molecules and crystals passed our check of the changes between like cases, against measured or tabulated enthalpies, which include the vibrations that these energies lack. r²SCAN+rVV10's mean errors, with their shares of the enthalpies' mean size, were 0.17 eV (5%) for 19 sublimations of halides, 0.10 eV (9%) for 13 gaseous dimers and adducts, 0.31 eV (33%) for 9 gas reactions that each exchange two to four F for Cl (half of it from InF₃ alone) and 0.33 eV (35%) for 4 reactions that form gaseous acetylacetonates. In the first two groups its values mostly lie above the enthalpies. On r²SCAN+rVV10's structures the four shares were 4, 8, 50 and 52% in HSE06-D3(BJ); 11, 10, 39 and 46% in rev-vdW-DF2; 43, 42, 41 and 53% in RPBE; 4, 5, 35 and 24% in ωB97M-V.", "Energies are electronic ones, extrapolated to no smearing, with no zero-point, thermal or entropy terms and no spin–orbit coupling. They hold for this slab and coverage, and the slab's size wasn't varied for this case.", "These are differences between minima. No barrier was calculated, nor any decomposition of the ligands, and each gas is the one written molecule, though some would condense or form larger ones."], "doubts": ["Some of these results are doubtful; see the notes after them."], "values": [{"quantity": "energy to take up the last ligand from its acid", "definition": "[the surface with 2 CF₃COO on its Sc atom and 2 F fewer] + CF₃COOH → [the surface with 3 CF₃COO on its Sc atom and 3 F fewer] + HF", "eV": {"r²SCAN+rVV10": -0.15, "HSE06-D3(BJ)": 0.14, "rev-vdW-DF2": 0.12, "RPBE": 1.06, "ωB97M-V": -0.16}, "agreement": "The 4 methods with dispersion disagree on the sign, and span 0.30 eV, at least twice the size of r²SCAN+rVV10's value. RPBE, without dispersion, has the opposite sign to r²SCAN+rVV10."}, {"quantity": "energy for the atom to leave with its ligands", "definition": "[the surface with 3 CF₃COO on its Sc atom and 3 F fewer] → [the surface without its Sc atom and 3 F] + Sc(CF₃COO)₃", "eV": {"r²SCAN+rVV10": 5.75, "HSE06-D3(BJ)": 5.79, "rev-vdW-DF2": 5.06, "RPBE": 3.09, "ωB97M-V": 5.86}, "agreement": "The 4 methods with dispersion agree on the sign, and span 0.80 eV, or 14% of r²SCAN+rVV10's value. RPBE, without dispersion, has the same sign as r²SCAN+rVV10."}, {"quantity": "energy for the atom to leave as its plain halide", "definition": "[the starting surface] → [the surface without its Sc atom and 3 F] + ScF₃", "eV": {"r²SCAN+rVV10": 5.04, "HSE06-D3(BJ)": 5.53, "rev-vdW-DF2": 4.78, "RPBE": 4.57, "ωB97M-V": 5.09}, "agreement": "The 4 methods with dispersion agree on the sign, and span 0.75 eV, or 15% of r²SCAN+rVV10's value. RPBE, without dispersion, has the same sign as r²SCAN+rVV10."}, {"quantity": "energy of the whole removal from this site", "definition": "[the starting surface] + 3 CF₃COOH → [the surface without its Sc atom and 3 F] + Sc(CF₃COO)₃ + 3 HF", "eV": {"r²SCAN+rVV10": 4.65, "HSE06-D3(BJ)": 5.15, "rev-vdW-DF2": 4.61, "RPBE": 4.8, "ωB97M-V": 4.68}, "agreement": "The 4 methods with dispersion agree on the sign, and span 0.54 eV, or 12% of r²SCAN+rVV10's value. RPBE, without dispersion, has the same sign as r²SCAN+rVV10."}, {"quantity": "energy of the vacancy's healing", "definition": "[the surface without its Sc atom and 3 F] → [the surface without its Sc atom and 3 F, with its other metal atoms free to change sites]", "eV": {"r²SCAN+rVV10": -0.47, "HSE06-D3(BJ)": -0.46, "rev-vdW-DF2": -0.44, "ωB97M-V": -0.5}}, {"quantity": "energy of the whole removal from the bulk crystal", "definition": "[one Sc atom's share of the bulk crystal] + 3 CF₃COOH → Sc(CF₃COO)₃ + 3 HF", "eV": {"r²SCAN+rVV10": 3.37, "HSE06-D3(BJ)": 3.32, "rev-vdW-DF2": 3.1, "RPBE": 2.7, "ωB97M-V": 3.38}, "agreement": "The 4 methods with dispersion agree on the sign, and span 0.28 eV, or 8% of r²SCAN+rVV10's value. RPBE, without dispersion, has the same sign as r²SCAN+rVV10."}], "notes": ["In the search for the surface with 2 CF₃COO on its Sc atom and 2 F fewer, the learned potential met a form 0.73 eV below its own lowest, in which a ligand was no longer bonded to the reacting atom, and which DFT didn't calculate. That form was passed over, so the state may be metastable.", "In the search for the surface with 3 CF₃COO on its Sc atom and 3 F fewer, the learned potential met a form 0.80 eV below its own lowest, in which a ligand was no longer bonded to the reacting atom, and which DFT didn't calculate. That form was passed over, so the state may be metastable.", "The energies of leaving and removal are to the vacancy at the atom's own site. Adding the energy of healing gives them once its neighbours have moved. The healed form includes a wider rearrangement of the slab."], "states": {"about": "All of these are r²SCAN+rVV10's, unless a key names another method. An atom's number is its place in the cell, and a bonded neighbour is any atom within about 1.3 times the sum of the covalent radii. A slab's gap and edges are those of the whole thin slab at its k-points, surface states and underside included, so they aren't the material's own. Where a molecule has no bound empty level, its LUMO is a state of its box. The dipole is the whole cell's, and is positive where its positive end is on top. Numbers differ from state to state. Positions are those of the reacting atom, its ligands and their bonded neighbours, or of the atoms around a vacancy, with the vacuum along +z.", "each": [{"state": "the starting surface", "formula": "Sc₃₀F₉₀", "bonded_neighbours_Å": {"Sc23": "F70 1.92, F97 1.98, F98 1.99, F99 1.99, F92 1.99"}, "bonds_that_tie_it_to_the_surface_Å": {"Sc23": [1.92, 1.98, 1.99, 1.99, 1.99]}, "bader_charges_e": {"Sc23": 2.27}, "gap_eV": {"r²SCAN+rVV10": 5.96, "HSE06-D3(BJ)": 7.66}, "band_edges_from_the_vacuum_eV": {"r²SCAN+rVV10": {"highest_filled": -10.08, "lowest_empty": -4.12}, "HSE06-D3(BJ)": {"highest_filled": -11.18, "lowest_empty": -3.52}}, "dipole_e_Å": 0.01, "positions_Å": "Sc23 8.91 1.27 15.91; F70 8.82 1.41 13.99; F92 10.78 0.63 16.08; F97 9.55 3.12 16.28; F98 7.06 1.87 16.30; F99 8.31 -0.61 16.11"}, {"state": "the surface with 2 CF₃COO on its Sc atom and 2 F fewer", "formula": "Sc₃₀C₄O₄F₉₄", "other_starts_relaxed_by_dft_lie_higher_by_eV": [0.05, 0.09, 0.13, 0.2], "bonded_neighbours_Å": {"Sc23": "F70 2.00, F97 2.01, F98 2.01, F92 2.03, O126 2.10, O125 2.13"}, "bonds_that_tie_it_to_the_surface_Å": {"Sc23": [2.0, 2.01, 2.01, 2.03]}, "ligands'_bonds_to_metal_atoms_Å": ["CF₃COO: O119–Sc30 2.06, O125–Sc23 2.13", "CF₃COO: O126–Sc23 2.10, O132–Sc26 2.11"], "rise_from_its_starting_place_Å": 0.07, "bader_charges_e": {"Sc23": 2.27, "O119": -1.26, "O125": -1.25, "O126": -1.28, "O132": -1.24, "sum over the ligands": -1.48}, "gap_eV": {"r²SCAN+rVV10": 5.27, "HSE06-D3(BJ)": 6.79}, "dipole_e_Å": 0.34}, {"state": "the surface with 3 CF₃COO on its Sc atom and 3 F fewer", "formula": "Sc₃₀C₆O₆F₉₆", "other_starts_relaxed_by_dft_lie_higher_by_eV": [0.08, 0.17, 0.17, 0.17], "bonded_neighbours_Å": {"Sc23": "F91 2.02, F70 2.05, F97 2.06, F96 2.11, O125 2.10, O138 2.21, O124 2.33"}, "bonds_that_tie_it_to_the_surface_Å": {"Sc23": [2.02, 2.05, 2.06, 2.11]}, "ligands'_bonds_to_metal_atoms_Å": ["CF₃COO: O118–Sc30 2.05, F122–Sc21 2.34, O124–Sc23 2.33", "CF₃COO: O125–Sc23 2.10, O131–Sc26 2.12", "CF₃COO: O132–Sc22 2.06, O138–Sc23 2.21"], "rise_from_its_starting_place_Å": 0.18, "bader_charges_e": {"Sc23": 2.28, "O118": -1.25, "O124": -1.22, "O125": -1.28, "O131": -1.25, "O132": -1.25, "O138": -1.26, "sum over the ligands": -2.25}, "gap_eV": {"r²SCAN+rVV10": 4.86, "HSE06-D3(BJ)": 6.38}, "band_edges_from_the_vacuum_eV": {"r²SCAN+rVV10": {"highest_filled": -8.47, "lowest_empty": -3.61}, "HSE06-D3(BJ)": {"highest_filled": -9.45, "lowest_empty": -3.07}}, "dipole_e_Å": 0.58, "positions_Å": "Sc21 11.42 -3.80 15.96; Sc22 10.21 5.03 16.16; Sc23 9.23 1.20 16.08; Sc26 4.51 2.84 16.07; Sc30 12.84 0.02 16.06; F70 8.79 1.34 14.08; F91 11.09 0.76 15.44; F96 9.53 3.24 15.62; F97 8.18 -0.54 15.71; O118 12.05 -0.25 17.93; C119 10.92 -0.80 18.08; C120 10.96 -2.07 18.97; F121 9.78 -2.49 19.35; F122 11.53 -3.11 18.19; F123 11.76 -1.93 20.01; O124 9.85 -0.50 17.56; O125 7.43 1.78 16.99; C126 6.66 1.97 17.96; C127 7.19 1.68 19.39; F128 7.87 2.77 19.82; F129 8.02 0.64 19.40; F130 6.20 1.45 20.24; O131 5.50 2.41 17.89; O132 10.09 4.32 18.10; C133 10.33 3.15 18.48; C134 10.99 3.04 19.88; F135 12.31 3.23 19.73; F136 10.53 3.96 20.72; F137 10.80 1.83 20.42; O138 10.16 2.08 17.88"}, {"state": "CF₃COOH", "formula": "C₂HO₂F₃", "bonded_neighbours_Å": {"H1": "O2 0.97"}, "bader_charges_e": {"H1": 0.61, "O8": -1.18}}, {"state": "HF", "formula": "HF", "bonded_neighbours_Å": {"H1": "F2 0.92"}, "bader_charges_e": {"H1": 0.72, "F2": -0.72}}, {"state": "the surface without its Sc atom and 3 F", "formula": "Sc₂₉F₈₇", "other_starts_relaxed_by_dft_lie_higher_by_eV": [0.4, 0.5, 0.62, 0.79], "bonded_neighbours_Å": {"Sc13": "F39 1.91, F69 2.00, F68 2.00, F70 2.00, F61 2.01", "Sc25": "F100 1.99, F109 2.03, F77 2.04, F90 2.04, F99 2.08, F101 2.21", "Sc23": "F97 2.00, F108 2.01, F95 2.02, F71 2.03, F92 2.11, F96 2.16", "Sc24": "F74 1.98, F98 2.00, F94 2.00, F108 2.13, F97 2.13, F99 2.14", "Sc28": "F86 2.00, F105 2.01, F106 2.03, F89 2.04, F109 2.11, F100 2.14", "F95": "Sc23 2.02, Sc22 2.11", "F90": "Sc25 2.04, Sc29 2.09"}, "gap_eV": {"r²SCAN+rVV10": 5.6, "HSE06-D3(BJ)": 7.32}, "dipole_e_Å": 0.18, "positions_Å": "Sc13 8.92 1.25 11.89; Sc23 7.74 -3.77 15.88; Sc24 6.18 -6.68 15.83; Sc25 3.96 2.60 15.89; Sc28 1.01 4.07 15.81; F90 2.55 1.25 15.30; F95 9.05 -5.18 15.27"}, {"state": "Sc(CF₃COO)₃", "formula": "ScC₆O₆F₉", "bonded_neighbours_Å": {"Sc1": "O22 2.13, O2 2.13, O15 2.13, O9 2.14, O8 2.14, O16 2.14, C17 2.44, C10 2.44, C3 2.44"}, "bader_charges_e": {"Sc1": 2.15, "O2": -1.22, "O8": -1.22, "O9": -1.22, "O15": -1.22, "O16": -1.22, "O22": -1.22}, "homo_lumo_gap_eV": {"r²SCAN+rVV10": 5.36, "HSE06-D3(BJ)": 6.88}, "positions_Å": "Sc1 8.50 10.34 11.12; O2 7.41 11.25 12.70; C3 7.95 12.35 12.41; C4 7.59 13.59 13.25; F5 7.99 13.40 14.51; F6 8.18 14.68 12.78; F7 6.27 13.77 13.24; O8 8.78 12.44 11.46; O9 9.10 10.26 9.07; C10 7.88 10.18 8.77; C11 7.49 10.02 7.29; F12 7.57 8.71 6.97; F13 8.32 10.70 6.50; F14 6.24 10.43 7.07; O15 6.97 10.20 9.65; O16 10.32 9.65 12.03; C17 9.76 8.53 12.18; C18 10.51 7.36 12.85; F19 10.54 6.32 12.02; F20 11.76 7.71 13.15; F21 9.87 7.01 13.97; O22 8.57 8.33 11.80"}, {"state": "ScF₃", "formula": "ScF₃", "bonded_neighbours_Å": {"Sc1": "F3 1.84, F4 1.84, F2 1.84"}, "bader_charges_e": {"Sc1": 2.16, "F4": -0.72}}, {"state": "the surface without its Sc atom and 3 F, with its other metal atoms free to change sites", "formula": "Sc₂₉F₈₇", "other_starts_relaxed_by_dft_lie_higher_by_eV": [0.77, 0.79, 0.99, 1.0, 1.0, 1.1, 1.26], "bonded_neighbours_Å": {"Sc29": "F69 1.92, F96 1.96, F97 2.02, F91 2.02, F95 2.12", "F95": "Sc22 2.11, Sc29 2.12", "F69": "Sc29 1.92, Sc13 2.10", "F97": "Sc29 2.02, Sc23 2.17", "F96": "Sc29 1.96, Sc25 2.12", "F91": "Sc29 2.02, Sc26 2.12", "Sc26": "F81 1.95, F103 2.03, F104 2.04, F98 2.08, F109 2.09, F91 2.12", "Sc21": "F63 1.96, F105 2.04, F93 2.07, F107 2.10, F108 2.10, F92 2.10"}, "gap_eV": {"r²SCAN+rVV10": 5.53, "HSE06-D3(BJ)": 7.13}, "dipole_e_Å": 1.14}]}, "notes_on_the_results": {"doubts": ["In the surface without its Sc atom and 3 F, 3 atoms that lay over 6 Å from the site have moved by over 0.9 Å, so its energy includes a wider rearrangement, and may depend on the cell.", "Against the bulk crystal the vacancy costs 1.28 eV in r²SCAN+rVV10 but 1.83 in HSE06-D3(BJ), so its form may be peculiar to the former."]}, "run_times": ["r²SCAN+rVV10 relaxation in our DFT code, with the learned potential PET-MAD choosing the steps, 25 runs (116 to 138 atoms): 44 to 447 s each on 16 vCPUs (AMD EPYC, AMD EPYC 9755, Intel Xeon).", "r²SCAN+rVV10 single point in our DFT code, with a search for lower electronic states, 25 runs (116 to 138 atoms): 87 to 446 s each on 16 vCPUs (AMD EPYC, AMD EPYC 9755, Intel Xeon, Intel Xeon 6975P-C).", "search for low forms with the learned potential PET-MAD and D3(BJ), 7 runs (116 to 138 atoms): 1,313 to 6,931 s each on 16 vCPUs (AMD EPYC, Intel Xeon).", "search for low forms with the learned potential PET-MAD and D3(BJ), 3 runs (116 to 120 atoms): 1,536 to 3,007 s each on 32 vCPUs (AMD EPYC).", "rev-vdW-DF2 single point in our DFT code, with a search for lower electronic states, 5 runs (116 to 138 atoms): 55 to 194 s each on 16 vCPUs (AMD EPYC, AMD EPYC 9755, Intel Xeon 6975P-C).", "RPBE single point in our DFT code, with a search for lower electronic states, 5 runs (116 to 138 atoms): 38 to 102 s each on 16 vCPUs (AMD EPYC, AMD EPYC 9755, Intel Xeon 6975P-C).", "HSE06-D3(BJ) single point in our DFT code, with a search for lower electronic states, 5 runs (116 to 138 atoms): 18 to 28 s each on one H100.", "ωB97M-V single point in our DFT code, with a search for lower electronic states (120 atoms): 54 s on one H200.", "ωB97M-V single point in our DFT code, with a search for lower electronic states, 4 runs (116 to 138 atoms): 52 to 66 s each on one H100.", "search for a molecule's low forms with the learned potential OrbMol-v2, 4 runs (2 to 22 atoms): 13 to 78 s each on 8 vCPUs (AMD EPYC).", "r²SCAN+rVV10 relaxation of a molecule in our DFT code, with the learned potential OrbMol-v2 choosing the steps, 4 runs (2 to 22 atoms): 12 to 53 s each on 16 vCPUs (AMD EPYC).", "r²SCAN+rVV10 single point of a molecule in our DFT code, with a search for lower electronic states, 3 runs (2 to 8 atoms): 32 to 38 s each on 8 vCPUs (AMD EPYC).", "rev-vdW-DF2 single point of a molecule in our DFT code, with a search for lower electronic states, 3 runs (2 to 8 atoms): 18 to 27 s each on 8 vCPUs (AMD EPYC).", "RPBE single point of a molecule in our DFT code, with a search for lower electronic states, 3 runs (2 to 8 atoms): 9 to 14 s each on 8 vCPUs (AMD EPYC).", "HSE06-D3(BJ) single point of a molecule in our DFT code, with a search for lower electronic states (8 atoms): 15 s on one H200.", "ωB97M-V single point of a molecule in our DFT code, with a search for lower electronic states (8 atoms): 19 s on one H200.", "HSE06-D3(BJ) single point of a molecule in our DFT code, with a search for lower electronic states, 2 runs (2 to 4 atoms): 19 to 24 s each on 8 vCPUs (AMD EPYC).", "ωB97M-V single point of a molecule in our DFT code, with a search for lower electronic states, 2 runs (2 to 4 atoms): 60 to 66 s each on 8 vCPUs (AMD EPYC).", "r²SCAN+rVV10 single point of a molecule in our DFT code, with a search for lower electronic states (22 atoms): 164 s on 16 vCPUs (Intel Xeon).", "rev-vdW-DF2 single point of a molecule in our DFT code, with a search for lower electronic states (22 atoms): 34 s on 16 vCPUs (AMD EPYC).", "RPBE single point of a molecule in our DFT code, with a search for lower electronic states (22 atoms): 22 s on 16 vCPUs (AMD EPYC).", "HSE06-D3(BJ) single point of a molecule in our DFT code, with a search for lower electronic states (22 atoms): 114 s on 16 vCPUs (AMD EPYC).", "ωB97M-V single point of a molecule in our DFT code, with a search for lower electronic states (22 atoms): 769 s on 16 vCPUs (Intel Xeon).", "r²SCAN+rVV10 single point of the bulk crystal in our DFT code, with a search for lower electronic states (4 atoms): 5 s on 16 vCPUs (AMD EPYC).", "rev-vdW-DF2 single point of the bulk crystal in our DFT code, with a search for lower electronic states (4 atoms): 4 s on 16 vCPUs (AMD EPYC).", "RPBE single point of the bulk crystal in our DFT code, with a search for lower electronic states (4 atoms): 5 s on 16 vCPUs (AMD EPYC).", "HSE06-D3(BJ) single point of the bulk crystal in our DFT code, with a search for lower electronic states (4 atoms): 13 s on one H200.", "ωB97M-V single point of the bulk crystal in our DFT code, with a search for lower electronic states (4 atoms): 16 s on one H200."]}